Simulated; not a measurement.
{"material": "amorphous SiO₂/largely crystalline HfO₂ with an oxide layer of 75% Dy and 25% Tl", "family": "dipole layers between amorphous silica and largely crystalline hafnia", "design": {"dopant": "Tl", "codopant": "Dy", "share": 75}, "added_cations_1e14_per_cm2": {"Dy": 5.44, "Tl": 1.81}, "method": "Learned potentials made this structure. NEP89 quenched the two films, and PET-MAD relaxed them, and then, with every mass set to 25 u, melted the middle of the stack at 5000 K, held it at 3200 K for 4.5 ps, cooled it to 1400 K in 9 ps and then to 100 K, and relaxed it. r²SCAN in our DFT code at 500 eV (PAW, Γ point, dipole correction) then relaxed it for up to 12 steps, towards 0.12 eV/Å. Atoms tagged 0 stayed where the potentials put them, and those tagged 2 moved as one body. The undoped stacks' and crystalline oxides' values were calculated beforehand in our DFT code, with the same PAW files. A threshold shift is the vacuum step of a blank, which is the same stack with a layer of HfO₂, less this stack's. The learned potential is poor for open 4f shells, so it melted Y in place of Dy, and only the DFT relaxation tells the two apart. There Dy is trivalent, with its 4f electrons held in the core, so their levels are left out of the gap.", "check_against_measurements": "This method missed its check: for six elements, differences between mean shifts were 0.32 V off, where 0.25 was allowed and predicting no change gives 0.44. That supports a large change's direction, and not its size. The other quantities are unchecked. Measured with Dy alone, in other stacks: about −0.25 V from a 1 nm cap, of which an unknown share reached the interface (Van Elshocht et al., Journal of Vacuum Science and Technology B 27, 209, 2009). No measured shift was compared for Tl.", "limits": "There is no silicon channel, gate metal or fixed charge, and the layer was put at the interface by hand. The potentials have no explicit long-range electrostatics. PET-MAD's energies favour large dipoles more than r²SCAN's do, so it probably exaggerates differences between layers. The slab's free faces can set its gap. The melt's height is fixed by an assumed volume for each oxide, which the added thickness mostly repeats.", "note": "This is one small glass. Its step scatters from glass to glass by 0.6 to 1.2 V, depending on the layer, so only the mean of many is a prediction. A state's shares are as our DFT code divides it among the atoms, and another division would give other shares.", "caution": "Some of these results are doubtful; see the notes after them.", "zero_of_the_shifts": "The blank only adds HfO₂ to HfO₂, which should shift nothing, yet its vacuum step lies 0.26 ± 0.05 V from that of the stack with no layer, for an unknown cause. So the zero of these shifts is unsure by about that much, and those from the blank were mostly more negative than the measured ones.", "threshold_shift_of_all_cells_V": {"mean": -0.504, "standard_error": 0.078, "cells": 124, "mean_from_the_stack_with_no_layer": -0.222}, "r2SCAN": {"vacuum_step_hafnia_less_silica_eV": -0.95, "slab_gap_eV": 3.933, "highest_filled_state_shares": {"O": 0.61, "Si": 0.0, "Hf": 0.03, "Dy": 0.01, "Tl": 0.35}, "lowest_empty_state_shares": {"O": 0.39, "Si": 0.0, "Hf": 0.61, "Dy": 0.0, "Tl": 0.0}, "threshold_shift_V": -0.599, "largest_force_left_eV_per_angstrom": 0.226, "dopants": {"Dy": {"effective_coordination_number": 5.38, "oxygen_bond_angstrom": 2.278, "share_of_its_oxygens_on_Si": 0.56, "share_of_its_oxygens_on_Hf": 0.48}, "Tl": {"effective_coordination_number": 4.87, "oxygen_bond_angstrom": 2.754, "share_of_its_oxygens_on_Si": 0.83, "share_of_its_oxygens_on_Hf": 0.17}}, "Si_O_Si_bridges": 42, "oxygens_on_one_Si": 13, "O_O_bonds": 0}, "structure_from_the_learned_potentials": {"cell_angstrom": [10.5, 10.5, 29.0], "elements": "O O Si O O O O O O O Si O O O Si Si O O Si Si O O Si Si O O Si O Si Si O Si Si Si Si Si O Si Si O Si O Si O O O O O Si O O O O O O Si O O O O O O O Si O O Si O O O O O Hf O O Hf O O O O O Hf Hf Hf O Hf O O O O Hf O O O Hf O O Hf Hf O O O O O O O Hf O O O Hf Hf Hf O O O O O O O O Hf O O O Hf Hf Hf O Hf O Hf O O Hf O O O O Hf Hf Hf O O Dy O Dy O O O O Tl Dy O Tl Dy O Dy Dy O O O", "tags": "010111010010110100001001011111000111000000000101000011110111110111111000211212212211112222212211112211211212211121122121221121121222211211221221111111111111111111", "positions_angstrom": [[8.918, 8.432, 8.279], [1.941, 8.635, 12.53], [9.775, 1.052, 7.045], [7.753, 10.426, 10.106], [10.132, 9.21, 10.271], [4.965, 0.763, 10.711], [4.837, 8.443, 7.877], [0.396, 6.654, 13.285], [6.283, 1.078, 8.493], [0.777, 1.049, 6.458], [9.846, 8.383, 16.272], [5.702, 6.305, 5.449], [0.475, 0.209, 13.448], [5.275, 6.587, 9.931], [7.134, 6.383, 6.321], [1.961, 10.172, 13.083], [3.78, 4.45, 5.194], [2.109, 9.531, 5.333], [1.842, 8.138, 6.174], [5.511, 2.351, 7.847], [8.809, 9.63, 16.232], [2.535, 3.349, 7.147], [4.111, 5.93, 5.844], [8.782, 5.149, 10.083], [6.579, 3.515, 7.624], [9.163, 7.373, 15.055], [9.37, 0.171, 10.02], [2.09, 4.407, 9.434], [9.95, 5.99, 14.434], [9.821, 7.826, 9.489], [4.159, 5.885, 7.468], [8.142, 3.76, 7.347], [2.794, 3.078, 8.717], [9.503, 0.722, 12.91], [1.2, 5.559, 10.182], [1.88, 7.035, 12.808], [8.94, 2.442, 6.746], [2.239, 0.499, 6.031], [9.228, 8.556, 6.688], [8.087, 7.658, 5.919], [5.133, 6.892, 8.312], [8.111, 5.044, 6.321], [3.501, 2.99, 5.883], [4.367, 2.756, 8.916], [4.866, 2.257, 6.373], [9.823, 1.048, 11.304], [2.849, 6.98, 5.526], [7.426, 4.992, 10.973], [3.508, 9.333, 8.206], [3.264, 0.193, 7.312], [6.653, 6.576, 7.863], [2.259, 8.384, 7.743], [8.751, 6.768, 10.066], [2.067, 6.148, 11.427], [10.29, 4.809, 10.695], [3.35, 0.665, 10.477], [0.204, 7.961, 6.231], [0.646, 6.846, 9.307], [7.048, 2.244, 11.039], [5.201, 4.954, 12.122], [0.974, 8.299, 16.073], [2.59, 0.612, 11.901], [8.663, 4.085, 8.857], [6.516, 1.035, 10.16], [3.251, 9.715, 9.732], [8.339, 10.156, 13.138], [6.066, 6.006, 11.283], [2.382, 1.765, 9.652], [9.22, 2.197, 13.534], [9.102, 10.183, 6.436], [2.8, 1.732, 5.1], [9.939, 0.973, 8.665], [10.215, 7.862, 23.473], [4.997, 10.261, 20.237], [8.452, 10.147, 20.083], [6.714, 2.615, 23.475], [3.14, 5.088, 18.176], [1.467, 3.908, 23.847], [3.214, 1.139, 22.086], [8.533, 7.549, 19.954], [10.213, 9.114, 21.889], [3.214, 2.613, 23.473], [5.171, 0.971, 18.503], [10.151, 8.815, 19.765], [8.243, 4.876, 16.625], [8.338, 5.963, 18.349], [8.465, 1.469, 23.9], [3.214, 6.39, 22.088], [6.716, 6.389, 22.087], [8.463, 9.158, 23.847], [8.465, 5.277, 22.375], [9.71, 7.479, 17.679], [10.215, 6.392, 22.084], [1.463, 1.467, 23.898], [6.524, 3.689, 16.385], [8.082, 2.126, 16.536], [6.617, 10.037, 18.09], [1.291, 1.017, 18.378], [3.215, 7.863, 23.474], [4.964, 1.467, 23.899], [1.459, 10.265, 20.259], [0.396, 5.315, 15.579], [10.214, 1.141, 22.087], [5.2, 5.432, 16.291], [9.83, 2.14, 18.626], [4.965, 6.717, 23.899], [4.89, 6.262, 18.152], [6.714, 9.113, 21.891], [10.214, 3.864, 21.893], [10.303, 10.136, 18.208], [6.743, 8.718, 19.694], [8.423, 0.637, 17.887], [6.716, 7.862, 23.474], [4.832, 7.778, 19.731], [8.913, 5.001, 13.736], [4.96, 3.908, 23.848], [8.461, 3.909, 23.849], [6.229, 3.829, 14.457], [6.715, 1.14, 22.087], [7.058, 1.869, 19.042], [8.467, 6.717, 23.9], [4.964, 0.027, 22.374], [6.472, 4.673, 18.319], [6.76, 7.241, 18.166], [3.214, 3.863, 21.889], [3.154, 3.972, 19.803], [6.47, 3.536, 19.9], [1.463, 0.028, 22.372], [4.923, 5.07, 20.252], [4.964, 5.278, 22.375], [4.964, 9.157, 23.848], [8.463, 0.028, 22.374], [6.714, 3.862, 21.891], [1.465, 7.838, 19.395], [3.176, 8.987, 19.656], [1.462, 9.158, 23.845], [10.333, 4.888, 18.216], [8.438, 4.65, 20.092], [3.214, 9.112, 21.89], [10.214, 2.613, 23.475], [10.393, 3.71, 19.8], [1.464, 5.278, 22.375], [1.463, 6.717, 23.9], [4.649, 2.539, 19.714], [5.118, 5.903, 14.119], [5.447, 8.054, 14.833], [3.382, 8.493, 15.44], [3.012, 6.74, 13.948], [2.893, 10.3, 14.389], [1.252, 2.04, 16.7], [3.218, 0.051, 18.228], [0.917, 3.172, 12.571], [1.4, 6.495, 17.571], [6.535, 7.101, 12.413], [3.234, 2.343, 15.212], [7.508, 3.481, 12.769], [3.481, 7.655, 17.482], [9.941, 3.399, 16.403], [7.407, 8.476, 13.999], [1.436, 5.011, 20.333], [5.173, 2.216, 16.92], [1.683, 2.562, 19.614]]}, "structure_after_r2SCAN": {"cell_angstrom": [10.5, 10.5, 29.0], "elements": "O O Si O O O O O O O Si O O O Si Si O O Si Si O O Si Si O O Si O Si Si O Si Si Si Si Si O Si Si O Si O Si O O O O O Si O O O O O O Si O O O O O O O Si O O Si O O O O O Hf O O Hf O O O O O Hf Hf Hf O Hf O O O O Hf O O O Hf O O Hf Hf O O O O O O O Hf O O O Hf Hf Hf O O O O O O O O Hf O O O Hf Hf Hf O Hf O Hf O O Hf O O O O Hf Hf Hf O O Dy O Dy O O O O Tl Dy O Tl Dy O Dy Dy O O O", "tags": "010111010010110100001001011111000111000000000101000011110111110111111000211212212211112222212211112211211212211121122121221121121222211211221221111111111111111111", "positions_angstrom": [[8.918, 8.432, 8.279], [1.722, 8.462, 12.442], [9.775, 1.052, 7.045], [7.716, 10.322, 10.045], [10.132, 9.211, 10.255], [4.951, 0.701, 10.726], [4.837, 8.443, 7.877], [0.166, 6.444, 13.142], [6.283, 1.078, 8.493], [0.777, 1.049, 6.458], [9.424, 7.94, 16.214], [5.702, 6.305, 5.449], [0.318, 0.068, 13.349], [5.186, 6.572, 9.913], [7.134, 6.383, 6.321], [1.797, 9.974, 13.037], [3.78, 4.45, 5.194], [2.109, 9.531, 5.333], [1.842, 8.138, 6.174], [5.511, 2.351, 7.847], [8.187, 9.044, 15.949], [2.535, 3.349, 7.147], [4.111, 5.93, 5.844], [8.725, 5.154, 10.083], [6.579, 3.515, 7.624], [8.808, 6.997, 14.851], [9.325, 0.142, 9.991], [2.037, 4.379, 9.392], [9.635, 5.709, 14.173], [9.804, 7.819, 9.498], [4.159, 5.885, 7.468], [8.142, 3.76, 7.347], [2.794, 3.078, 8.717], [9.312, 0.555, 12.888], [1.134, 5.515, 10.144], [1.66, 6.874, 12.769], [8.94, 2.442, 6.746], [2.239, 0.499, 6.031], [9.228, 8.556, 6.688], [8.087, 7.658, 5.919], [5.133, 6.892, 8.312], [8.111, 5.044, 6.321], [3.501, 2.99, 5.883], [4.367, 2.756, 8.916], [4.866, 2.257, 6.373], [9.666, 1.021, 11.311], [2.849, 6.98, 5.526], [7.306, 4.985, 10.854], [3.508, 9.333, 8.206], [3.264, 0.193, 7.312], [6.653, 6.576, 7.863], [2.259, 8.384, 7.743], [8.729, 6.775, 10.09], [2.005, 6.029, 11.405], [10.234, 4.786, 10.66], [3.324, 0.61, 10.516], [0.204, 7.961, 6.231], [0.615, 6.825, 9.285], [7.065, 2.188, 10.865], [5.143, 4.812, 12.031], [0.548, 7.789, 15.972], [2.541, 0.445, 11.926], [8.663, 4.085, 8.857], [6.49, 0.934, 10.117], [3.23, 9.692, 9.728], [8.188, 9.939, 13.039], [5.962, 5.953, 11.245], [2.402, 1.773, 9.712], [8.977, 1.977, 13.624], [9.102, 10.183, 6.436], [2.8, 1.732, 5.1], [9.939, 0.973, 8.665], [9.585, 6.996, 23.078], [4.319, 9.453, 19.831], [7.855, 9.305, 19.681], [6.085, 1.748, 23.081], [2.55, 4.275, 17.789], [0.838, 3.042, 23.453], [2.585, 0.273, 21.691], [7.917, 6.699, 19.625], [9.583, 8.248, 21.495], [2.585, 1.747, 23.079], [4.548, 0.173, 18.128], [9.544, 7.935, 19.395], [7.65, 4.234, 16.167], [7.768, 5.166, 17.97], [7.835, 0.603, 23.505], [2.585, 5.524, 21.693], [6.086, 5.523, 21.693], [7.833, 8.292, 23.453], [7.835, 4.411, 21.98], [9.154, 6.762, 17.41], [9.586, 5.526, 21.689], [0.834, 0.601, 23.503], [5.961, 2.967, 16.043], [7.543, 1.496, 16.305], [5.993, 9.258, 17.728], [0.658, 0.183, 17.968], [2.585, 6.997, 23.08], [4.335, 0.601, 23.504], [0.853, 9.444, 19.818], [-0.038, 4.843, 15.287], [9.584, 0.274, 21.692], [4.625, 4.761, 16.022], [9.248, 1.113, 18.542], [4.336, 5.851, 23.505], [4.317, 5.449, 17.941], [6.084, 8.247, 21.496], [9.584, 2.998, 21.498], [9.71, 9.187, 17.718], [6.151, 7.903, 19.319], [7.814, -0.076, 17.605], [6.086, 6.996, 23.08], [4.283, 6.948, 19.488], [8.635, 4.771, 13.369], [4.331, 3.042, 23.454], [7.832, 3.043, 23.455], [5.745, 3.262, 14.154], [6.085, 0.274, 21.693], [6.423, 1.045, 18.726], [7.837, 5.851, 23.505], [4.335, -0.839, 21.98], [5.942, 3.9, 17.964], [6.164, 6.453, 17.823], [2.585, 2.997, 21.495], [2.522, 3.142, 19.41], [5.859, 2.73, 19.519], [0.834, -0.838, 21.978], [4.31, 4.25, 19.846], [4.335, 4.412, 21.981], [4.334, 8.291, 23.453], [7.834, -0.838, 21.98], [6.085, 2.996, 21.497], [0.847, 6.971, 19.134], [2.586, 8.124, 19.252], [0.833, 8.292, 23.451], [9.699, 4.057, 17.816], [7.838, 3.814, 19.714], [2.585, 8.246, 21.496], [9.585, 1.747, 23.081], [9.776, 2.868, 19.397], [0.834, 4.412, 21.981], [0.834, 5.851, 23.505], [4.036, 1.739, 19.318], [4.79, 5.682, 14.062], [5.083, 7.732, 14.871], [3.02, 8.207, 15.551], [2.719, 6.543, 13.957], [2.634, 10.004, 14.405], [0.481, 1.315, 16.378], [2.639, -0.802, 17.704], [0.836, 2.931, 12.283], [0.85, 5.725, 17.235], [6.34, 7.022, 12.398], [2.629, 2.034, 15.121], [7.165, 3.386, 12.59], [2.898, 6.909, 17.379], [9.361, 2.788, 15.737], [7.084, 8.351, 14.047], [0.811, 4.16, 19.937], [4.601, 1.458, 16.551], [1.115, 1.742, 19.136]]}, "notes_on_the_results": {"known_limit": "Where our DFT code holds a lanthanide's 4f shell in the core, it uses pslibrary's PAW files with an added f projector. That projector was set by agreement with VASP, so a repeat in VASP isn't wholly independent. "}, "run_times": ["melt and quench of 2 cells with the learned potential PET-MAD, 64 runs (162 atoms): 2,609 to 7,715 s each on 4 vCPUs (AMD EPYC, Intel Xeon).", "r²SCAN relaxation in our DFT code, 124 runs (162 atoms): 99 to 851 s each on 16 vCPUs (AMD EPYC, Intel Xeon).", "HSE06 single point in our DFT code, 4 runs (162 atoms): 441 to 795 s each on 16 vCPUs (AMD EPYC, Intel Xeon)."]}